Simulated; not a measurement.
{"formula": "Sc2CoAs", "space_group": "Amm2", "property": "altermagnetism and spin splitting", "method": {"name": "r²SCAN", "program": "dft", "known_error": "Its classing of a given order agreed with a second analysis for all 137 antiferromagnets in our tests, so it is as sure as the calculated order and structure."}, "notes": ["The remaining notes are on the crystal's structure and ground state.", "r²SCAN puts the magnetic metals Cr, Fe and Co too low in energy beside many of their compounds, so one that has been made can seem unstable, most of all where that element is among its competing phases.", "r²SCAN can give a metal moments that are too large, or that the real one lacks, and can choose the wrong order."], "structure": {"cell": {"a": 3.938, "b": 3.612, "c": 9.953}, "sites": [["Sc", "2a", 0, 0, 0], ["Sc", "2b", 0.5, 0, 0.2877], ["Co", "2a", 0, 0, 0.731], ["As", "2b", 0.5, 0, 0.5718]], "relaxed_in": "r²SCAN", "starting_structure": "a calculated one from the Alexandria database"}, "values": {"is_altermagnet": false, "largest_spin_moment_within_a_sphere_μB": 1.38}, "ground_state": {"method": "r²SCAN", "program": "dft", "energy_above_hull_meV_per_atom": 89, "magnetic_order": "antiferromagnetic"}, "notes_on_the_results": {"notes": ["In the calculated order, spins are parallel out to 3.61 Å, and opposed in all of the Co–Co pairs at 3.94 Å and in none at 5.29 Å. The real crystal's pattern can be another.", "It isn't an altermagnet, since a translation takes one spin's atoms to the other's, which makes the two spins' bands the same at every k-point. None of the orders that were searched is one."]}}